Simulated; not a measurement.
{"formula": "Li2RaMnV2O8", "space_group": "P-3", "property": "relaxed structure and formation energy", "method": {"name": "r²SCAN+U (U = 1.7 eV on Mn and 1 eV on V)", "program": "dft", "known_error": "On oxides and halides with a U in our tests, it missed measured formation enthalpies by 0.03 eV per atom and volumes by 1% on average."}, "notes": ["DFT took every step of the relaxation. No distortion of lower symmetry was looked for, except any that an order of spins or orbitals brings, so the crystal may be unstable against one.", "The values with spin–orbit coupling rest on a further run, with no atom moved and the spins started along c. All the others leave it out.", "The hull is built from a list of measured and predicted phases of these elements, in the same method. Most of those were relaxed by a learned potential and then loosely by DFT, which in a few left the potential's cell as it was.", "The energies of the metals with a U, and of O₂, F₂ and Cl₂, each have a shift that is fitted to measured formation enthalpies.", "A label such as O1 counts that element's sites, in the structure's order.", "The formation energy is relative to bcc Li, bcc Ra, Mn's fitted energy, V's fitted energy and O₂'s fitted energy.", "Our list of phases has no other structure of this formula, so none was compared.", "Nearly all the compounds of Ra from which the hull is built are copies of like elements' compounds, so a missing competing phase is likelier than usual.", "Radium has no stable isotope, so this crystal is radioactive.", "Its gap is called direct or indirect in the zone of the magnetic cell, which is twice as large as the crystal's primitive cell and folds its bands.", "In our tests on oxides of divalent Mn or Ni, the gap in r²SCAN with a U was mostly too narrow, by up to 1.8 eV.", "r²SCAN+U can choose the wrong magnetic order, or give one to a crystal that really has none."], "caution": "Some of these results are doubtful; see the notes after them.", "values": {"formation_energy_eV_per_atom": -2.608, "energy_above_hull_meV_per_atom": 1, "band_gap_eV": 2.78, "gap_is_direct": false, "least_direct_gap_eV": 2.79, "density_g_per_cm3": 4.89, "volume_Å3_per_atom": 12.74, "magnetic_order": "antiferromagnetic", "kind_of_order_is_decided_in_this_method": false, "net_moment_μB_per_formula_unit": 0.0, "formation_energy_with_spin_orbit_eV_per_atom": -2.607, "band_gap_with_spin_orbit_eV": 2.78, "dimensions_of_bonding": 3, "is_polar": false, "nearest_neighbours_Å": {"V–O": 1.7, "Li–O": 1.97, "Mn–O": 2.18, "Ra–O": 2.91}, "neighbours": {"Li": "4 O (3 at 1.97 and 1 at 2.08 Å) [LiO₄ tetrahedron, angles 102 to 116°]", "Ra": "12 O (6 at 2.91 and 6 at 3.06 Å) [RaO₁₂ cuboctahedron]", "Mn": "6 O at 2.18 Å [MnO₆ octahedron, angles 87 to 93°]", "V": "4 O (1 at 1.70 and 3 at 1.72 Å) [VO₄ tetrahedron]", "O1": "1 V at 1.70 Å, 1 Li at 2.08 Å and 3 Ra at 3.06 Å", "O2": "1 V at 1.72 Å, 1 Li at 1.97 Å, 1 Mn at 2.18 Å and 1 Ra at 2.91 Å"}, "shortest_distances_of_other_pairs_Å": {"Li–V": 3.06, "Li–Mn": 3.52, "Mn–V": 3.56, "Ra–V": 3.57, "Li–Ra": 3.61, "Ra–Mn": 3.67}, "lowest_mixture_of_other_formulas": [{"formula": "RaMn2V2O8", "space_group": "I4_1/acd", "share_of_atoms": 0.464, "formation_energy_eV_per_atom": -2.564, "structure_is_by_analogy": true}, {"formula": "Li3VO4", "space_group": "Pmn2_1", "share_of_atoms": 0.381, "formation_energy_eV_per_atom": -2.5, "structure_is_from": "the Materials Project"}, {"formula": "Ra3V2O8", "space_group": "R-3m", "share_of_atoms": 0.155, "formation_energy_eV_per_atom": -3.009, "structure_is_by_analogy": true}], "energy_above_that_mixture_meV_per_atom": 1}, "structure": {"cell": {"a": 5.295, "c": 7.346}, "sites": [["Li", "2d", "1/3", "2/3", 0.2618], ["Ra", "1a", 0, 0, 0], ["Mn", "1b", 0, 0, 0.5], ["V", "2d", "1/3", "2/3", 0.7483], ["O", "2d", "1/3", "2/3", 0.9793], ["O", "6g", 0.0351, 0.3426, 0.6809]], "relaxed_in": "r²SCAN+U (U = 1.7 eV on Mn and 1 eV on V)", "before_relaxation": {"source": "a guess, made by putting other elements into another crystal's structure, with its cell estimated from like compounds, by learned potentials and a fit to DFT's volumes", "space_group": "P-3", "cell": {"a": 5.275, "c": 7.279}, "sites": [["Li", "2d", "1/3", "2/3", 0.2624], ["Ra", "1a", 0, 0, 0], ["Mn", "1b", 0, 0, 0.5], ["V", "2d", "1/3", "2/3", 0.7519], ["O", "2d", "1/3", "2/3", 0.9867], ["O", "6g", 0.0343, 0.3363, 0.6829]]}}, "notes_on_the_results": {"notes": ["The lowest orders that were compared lie within 1 meV per magnetic atom of each other, so in this method the crystal would order only below about 10 K, if at all, unless other pairs of spins couple more strongly.", "Through its 4 O, Li shares edges with 3 Ra, and corners with 3 Mn and 4 V. Through its 12 O, Ra shares faces with 2 Mn, and edges with 6 Li, 6 Ra and 6 V. Through its 6 O, Mn shares faces with 2 Ra, and corners with 6 Li and 6 V. Through its 4 O, V shares edges with 3 Ra, and corners with 4 Li and 3 Mn.", "The relaxed crystal is itself among the listed phases, one built by analogy with a form of Li₂BaMnV₂O₈.", "The magnetic order is undecided, since the lowest states are too close to rank with confidence.", "The gap depends on the order: in r²SCAN+U and on the same k-points, another state, with a net moment of 5.0 μB per formula unit, has a gap that is 0.13 eV narrower.", "Occupations of the d shells' natural orbitals, out of 1 for each spin, with U = 1.7 eV on Mn and 1 eV on V: Mn, majority 1.00 × 2, 0.99, 0.97 × 2 and minority 0.09 × 2, 0.03, 0.02 × 2; V, majority 0.36 × 2, 0.35, 0.30, 0.29 and minority 0.36, 0.35 × 2, 0.29, 0.28."]}, "run_times": {"relaxation_and_ground_state": ["r²SCAN+U single point, 3 runs (14 atoms, spin-polarised): from 20 s (48 k-points, light settings) to 58 s (72 k-points) on 4 vCPUs (Intel Xeon), summing to 1.7 min.", "r²SCAN+U single point, 5 runs (spin-polarised): from 10 s (14 atoms, 192 k-points) to 1.9 min (28 atoms, 96 k-points) on 16 vCPUs, summing to 2.8 min.", "r²SCAN+U relaxation (14 atoms, 72 k-points, spin-polarised, 9 steps): 24 s on 16 vCPUs (AMD EPYC).", "r²SCAN+U single point with band energies, 3 runs (28 atoms, spin-polarised): from 38 s (18 k-points, bands at 14 k-points) to 2.2 min (96 k-points, bands at 107 k-points) on 16 vCPUs (Intel Xeon), summing to 4.8 min.", "r²SCAN+U+SOC single point with band energies (28 atoms, 18 k-points, bands at 14 k-points): 4.1 min on 16 vCPUs (Intel Xeon).", "Together these used 3.3 vCPU-hours."]}}